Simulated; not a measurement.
{"formula": "Mg2TaMoO6", "space_group": "P2_1/m", "property": "magnetic ordering temperature, exchange couplings and magnons", "method": {"name": "r²SCAN+U (U = 2.7 eV on Mo) fit to collinear orders' energies, with a classical Monte Carlo", "program": "Our DFT code and UppASD 6.0.2", "known_error": "On oxides and fluorides with a U it was mostly too low, and came within a quarter of the measured ordering temperature for 7 of 9 in our first test but only 1 of 11 in a second, where it gave 0.1 to 2 times the measured one, and it was far too high for a ferromagnetic iodide."}, "notes": ["The couplings are from the energies of collinear orders, with the relaxed crystal held. 17 runs were made, in cells of up to 40 atoms. The k-meshes have 24 to 36 points.", "The magnons are from linear spin-wave theory without anisotropy.", "The Curie–Weiss temperature is much rougher than an ordering temperature, and can have the wrong sign where couplings compete.", "A coupling's neighbours are the number of such pairs that an atom of its first site has, on average.", "With the same couplings, quantum spins S would have mean-field and Curie–Weiss temperatures (S + 1)/S times as large as these classical ones.", "With a U the couplings and magnons may still be too strong. Classical spins order too low, which can hide that in the temperature.", "The values leave out spin–orbit coupling.", "The remaining notes are on the crystal's structure and ground state.", "In r²SCAN+U, our DFT code puts Mo₂O₃, of which our lists have no measured sample, 0.2 eV per Mo below a mixture of Mo and MoO₂, with the metal at its fitted energy. VASP, whose U acts on other orbitals, puts it 0.1 eV above. So the energy of a reaction in which trivalent Mo changes its valence is unsure by a few tenths of an eV per Mo, which can bear on the energy above the hull.", "The gap in r²SCAN+U may be too narrow, but a U on Mo or W can also open a gap in a crystal that is really a metal.", "r²SCAN+U can choose the wrong magnetic order, or give one to a crystal that really has none."], "caution": "Some of these results are doubtful; see the notes after them.", "values": {"neel_temperature_K": 28, "mean_field_temperature_K": 51, "curie_weiss_temperature_K": -50, "model_keeps_the_order": true, "magnon_bandwidth_meV": 9.0, "fastest_magnon_speed_km_per_s": 5.3, "slowest_magnon_speed_km_per_s": 1.1, "mean_spins_with_what_they_induce_μB": {"Mo": 3.0}, "chief_couplings": [{"pair": "Mo–Mo", "distance_Å": 3.82, "neighbours": 2, "spins": "opposed", "J_meV": -4.71}, {"pair": "Mo–Mo", "distance_Å": 5.39, "neighbours": 2, "spins": "parallel", "J_meV": 0.3}, {"pair": "Mo–Mo", "distance_Å": 7.47, "neighbours": 2, "spins": "opposed", "J_meV": -1.78}, {"pair": "Mo–Mo", "distance_Å": 7.65, "neighbours": 2, "spins": "parallel", "J_meV": -0.22}]}, "structure": {"cell": {"a": 5.289, "b": 7.646, "c": 5.395, "beta": 91.21}, "sites": [["Mg", "2e", 0.0102, 0.25, 0.4658], ["Mg", "2e", 0.497, 0.25, 0.9533], ["Ta", "2a", 0, 0, 0], ["Mo", "2d", 0.5, 0, 0.5], ["O", "2e", 0.1278, 0.25, 0.0746], ["O", "2e", 0.3666, 0.25, 0.5942], ["O", "4f", 0.1559, 0.5681, 0.3162], ["O", "4f", 0.3143, 0.5671, 0.8354]], "relaxed_in": "r²SCAN+U (U = 2.7 eV on Mo)", "starting_structure": "a calculated one from the Alexandria database"}, "ground_state": {"method": "r²SCAN+U", "program": "our DFT code", "energy_above_hull_meV_per_atom": 86, "magnetic_order": "antiferromagnetic"}, "notes_on_the_results": {"notes": ["They are fitted to E = −Σ J e·e over pairs of unit vectors, so a positive J favours parallel spins. There are 7 couplings, out to 7.6 Å, which take in those of longer bonds. Of the couplings, 3 are too small to tell from none, and taken as none. The fit has no separate term for one bond within that reach, at 7.63 Å, so its coupling is either missing or taken in by others. The fit misses the energies by 0.20 meV per spin, where those energies span 14 meV per spin. So large a misfit could hide weak couplings that matter, so the results are rough.", "All of one atom's couplings add up to: Mo +13.1 meV. In such a sum each counts as positive where it favours this order. In the model, parallel spins lie 13 meV per spin above this order, with the structure held.", "In the model this order is stable against every small turn, so no spiral, canting or other order lies lower."]}, "run_times": {"this_property": ["Our DFT code, r²SCAN+U single point, 16 runs (spin-polarised): from 8 s (20 atoms, 36 k-points) to 24 s (40 atoms, 3×3×3 k-mesh) on 16 vCPUs, summing to 4.2 min.", "Our DFT code, r²SCAN+U single point (20 atoms, 36 k-points, spin-polarised): 20 s on 4 vCPUs (AMD EPYC).", "UppASD, classical Heisenberg Monte Carlo temperature scan with the model's ground state and spin waves (4 spins and 16 couplings per cell, supercells of some thousands of spins): 22 s on 16 vCPUs (AMD EPYC).", "Together these used 74 vCPU-minutes."]}}